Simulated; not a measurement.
{"series": "Ir(CH2CHCH2)* → Ir(CH2CHCH)* + H*, on the clean faces of conductors", "what_changes": "the face", "about": "These values are gathered from the members' own records, and the series may have further members that aren't given here. A pair of members is compared in the methods that have both. The methods disagree on it if two put it in opposite orders, each by more than any stated margin, and it's otherwise too close to tell if one is within that margin. Signs are counted likewise. A percentage is null where the mean size is within the margin. Agreement between methods doesn't show that they're right.", "quantities": [{"quantity": "the reaction's energy, in eV", "methods_and_checks": ["Plane-wave PAW DFT. rev-vdW-DF2 made the structures and vibrations, from starts that learned potentials proposed, and r²SCAN+rVV10, optB88-vdW and RPBE are single points on those structures. optB88-vdW is close kin to rev-vdW-DF2, so their agreement shows little, and RPBE has no dispersion, so it binds large fragments too weakly. A star marks what is adsorbed. Each fragment is alone in its cell on a clean face, where a film that grows is crowded and rough. Energies are electronic, with no zero-point energy unless they say so. Against 9 binding energies of H, O and small molecules on Ru, Rh and Ir, derived from measurements, the mean absolute error was 0.33 eV (29% of the mean size) in rev-vdW-DF2, 0.49 (43%) in r²SCAN+rVV10, 0.33 (29%) in optB88-vdW and 0.29 (25%) in RPBE. In rev-vdW-DF2, all of them were too strong. RPBE's error is mostly that of NH₃ and two alkanes, which it binds too weakly or not at all. In rev-vdW-DF2, 7 differences between them of over 0.2 eV (0.61 on average) were 25% off, and 100% had the right sign. So rev-vdW-DF2 missed our pass mark (0.2 eV and 25%, with differences under 50% off and 85% right in sign). Trends between faces are barely tested. No measured case had a halogen, a precursor or a large ligand, or was on Mo or a compound. In all 26 whole reactions that were checked against tabulated enthalpies (of metal halides, carbonyls and RuO₄), all four methods put the way from the gaseous precursor to the film too far uphill, by a mean 1.6 to 1.9 eV a molecule (47% to 57% of the mean size). Their spread doesn't show this error, and how it's shared among the steps is unknown."], "members": [{"member": "Ir(100)", "rev-vdW-DF2": -0.29, "r²SCAN+rVV10": -0.39, "optB88-vdW": -0.2, "RPBE": -0.25}, {"member": "Ir(111)", "rev-vdW-DF2": 0.27, "r²SCAN+rVV10": 0.2, "optB88-vdW": 0.33, "RPBE": 0.59}, {"member": "Ir(211)", "rev-vdW-DF2": -0.33, "r²SCAN+rVV10": -0.41, "optB88-vdW": -0.26, "RPBE": -0.16}, {"member": "IrAl(110)", "rev-vdW-DF2": -0.11, "r²SCAN+rVV10": -0.18, "optB88-vdW": 0.01, "RPBE": 0.09}, {"member": "IrSi(011)", "rev-vdW-DF2": 0.52, "r²SCAN+rVV10": 0.36, "optB88-vdW": 0.67, "RPBE": 0.86}], "agreement": {"margin": 0.05, "all methods but RPBE": {"on_each_member's_sign": {"agree": 4, "disagree": 0, "too_close_to_tell": 1}, "on_each_pair's_order": {"agree": 9, "disagree": 0, "too_close_to_tell": 1}}, "all methods": {"on_each_member's_sign": {"agree": 4, "disagree": 1}, "on_each_pair's_order": {"agree": 9, "disagree": 1}}, "r²SCAN+rVV10 against rev-vdW-DF2": {"on_each_member's_sign": {"agree": 5, "disagree": 0}, "on_each_pair's_order": {"agree": 9, "disagree": 0, "too_close_to_tell": 1}, "mean_difference": -0.096, "mean_absolute_difference_as_percent_of_the_mean_size": 31.6, "mean_absolute_difference_in_changes_between_members_as_percent_of_their_mean_size": 9.3}, "optB88-vdW against rev-vdW-DF2": {"on_each_member's_sign": {"agree": 4, "disagree": 0, "too_close_to_tell": 1}, "on_each_pair's_order": {"agree": 9, "disagree": 0, "too_close_to_tell": 1}, "mean_difference": 0.098, "mean_absolute_difference_as_percent_of_the_mean_size": 32.2, "mean_absolute_difference_in_changes_between_members_as_percent_of_their_mean_size": 10.2}, "RPBE against rev-vdW-DF2": {"on_each_member's_sign": {"agree": 4, "disagree": 1}, "on_each_pair's_order": {"agree": 9, "disagree": 0, "too_close_to_tell": 1}, "mean_difference": 0.214, "mean_absolute_difference_as_percent_of_the_mean_size": 70.4, "mean_absolute_difference_in_changes_between_members_as_percent_of_their_mean_size": 33.2}}}, {"quantity": "the barrier, as the rise from the reactants to the highest of them, the top and the products, in eV", "methods_and_checks": ["Plane-wave PAW DFT. rev-vdW-DF2 made the structures and vibrations, from starts that learned potentials proposed, and r²SCAN+rVV10, optB88-vdW and RPBE are single points on those structures. optB88-vdW is close kin to rev-vdW-DF2, so their agreement shows little, and RPBE has no dispersion, so it binds large fragments too weakly. A star marks what is adsorbed. Each fragment is alone in its cell on a clean face, where a film that grows is crowded and rough. Energies are electronic, with no zero-point energy unless they say so. Against 15 barriers of small molecules on Ru, Rh, Ir and NiAl, derived from measurements (three are those of functionals that match molecular beams, one of them RPBE), the mean absolute error was 0.41 eV (46% of the mean size) in rev-vdW-DF2, 0.50 (55%) in r²SCAN+rVV10, 0.35 (39%) in optB88-vdW and 0.16 (18%) in RPBE. On average rev-vdW-DF2 put the 7 from the gas 0.56 eV (77%) too low, the 5 splittings on the surface 0.29 eV (31%) too low and the 3 recombinations 0.28 eV (22%) too high. In rev-vdW-DF2, 29 differences between them of over 0.2 eV (0.87 on average) were 58% off, and 86% had the right sign. So rev-vdW-DF2 missed our pass mark (0.2 eV and 25%, with differences under 50% off and 85% right in sign). RPBE met it. Trends between faces are barely tested. No measured case had a halogen, a precursor or a large ligand, or was on Mo or a silicide. In all 26 whole reactions that were checked against tabulated enthalpies (of metal halides, carbonyls and RuO₄), all four methods put the way from the gaseous precursor to the film too far uphill, by a mean 1.6 to 1.9 eV a molecule (47% to 57% of the mean size). Their spread doesn't show this error, and how it's shared among the steps is unknown."], "members": [{"member": "Ir(100)", "rev-vdW-DF2": 0.31, "r²SCAN+rVV10": 0.26, "optB88-vdW": 0.39, "RPBE": 0.32}, {"member": "Ir(111)", "rev-vdW-DF2": 0.88, "r²SCAN+rVV10": 0.84, "optB88-vdW": 0.98, "RPBE": 1.18}, {"member": "Ir(211)", "rev-vdW-DF2": 0.49, "r²SCAN+rVV10": 0.44, "optB88-vdW": 0.56, "RPBE": 0.68}, {"member": "IrAl(110)", "rev-vdW-DF2": 0.74, "r²SCAN+rVV10": 0.72, "optB88-vdW": 0.89, "RPBE": 0.93}, {"member": "IrSi(011)", "rev-vdW-DF2": 1.46, "r²SCAN+rVV10": 1.49, "optB88-vdW": 1.56, "RPBE": 1.62}], "agreement": {"margin": 0.05, "all methods but RPBE": {"on_each_member's_sign": {"agree": 5, "disagree": 0}, "on_each_pair's_order": {"agree": 10, "disagree": 0}}, "all methods": {"on_each_member's_sign": {"agree": 5, "disagree": 0}, "on_each_pair's_order": {"agree": 10, "disagree": 0}}, "r²SCAN+rVV10 against rev-vdW-DF2": {"on_each_member's_sign": {"agree": 5, "disagree": 0}, "on_each_pair's_order": {"agree": 10, "disagree": 0}, "mean_difference": -0.026, "mean_absolute_difference_as_percent_of_the_mean_size": 4.9, "mean_absolute_difference_in_changes_between_members_as_percent_of_their_mean_size": 7.1}, "optB88-vdW against rev-vdW-DF2": {"on_each_member's_sign": {"agree": 5, "disagree": 0}, "on_each_pair's_order": {"agree": 10, "disagree": 0}, "mean_difference": 0.1, "mean_absolute_difference_as_percent_of_the_mean_size": 12.9, "mean_absolute_difference_in_changes_between_members_as_percent_of_their_mean_size": 6.7}, "RPBE against rev-vdW-DF2": {"on_each_member's_sign": {"agree": 5, "disagree": 0}, "on_each_pair's_order": {"agree": 10, "disagree": 0}, "mean_difference": 0.17, "mean_absolute_difference_as_percent_of_the_mean_size": 21.9, "mean_absolute_difference_in_changes_between_members_as_percent_of_their_mean_size": 22.7}}}]}